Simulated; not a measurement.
{"formula": "Sr2Ti2Sb2OF2", "space_group": "I4/mmm", "property": "magnetic ordering temperature, exchange couplings and magnons", "method": {"name": "r²SCAN linear response, with a classical Monte Carlo", "program": "The DFT code and UppASD 6.0.2"}, "notes": ["These values belong to the calculated collinear order, which may well not be the real one, and another order would have others.", "The spins are turned slightly, with all the electrons free to relax, and the energy is mapped on E = −Σ J e·e over pairs of unit vectors, so a positive J favours parallel spins.", "The model leaves out anisotropy, which can hold a collinear order against a small gain.", "The Curie–Weiss temperature is much rougher than an ordering temperature, and can have the wrong sign where couplings compete.", "A coupling's neighbours are the number of such pairs that an atom of its first site has, on average.", "The values leave out spin–orbit coupling.", "The remaining notes are on the crystal's structure and ground state.", "Without a U, r²SCAN can turn an insulating oxide or halide with moments into a metal.", "r²SCAN can give a metal moments that are too large, or that the real one lacks, and can choose the wrong order."], "caution": "Some of these results are doubtful; see the notes after them.", "structure": {"cell": {"a": 4.118, "c": 20.982}, "sites": [["Sr", "4e", 0, 0, 0.1838], ["Ti", "4c", 0, 0.5, 0], ["Sb", "4e", 0, 0, 0.4042], ["O", "2a", 0, 0, 0], ["F", "4d", 0, 0.5, 0.25]], "relaxed_in": "r²SCAN", "starting_structure": "a calculated one from the Materials Project"}, "values": {"neel_temperature_K": null, "mean_field_temperature_K": null, "curie_weiss_temperature_K": 130, "model_keeps_the_order": false, "magnon_bandwidth_meV": null, "mean_spins_with_what_they_induce_μB": {"Ti": 0.68}, "chief_couplings": [{"pair": "Ti–Ti", "distance_Å": 2.91, "neighbours": 2, "spins": "parallel", "J_meV": 24.2}, {"pair": "Ti–Ti", "distance_Å": 2.91, "neighbours": 2, "spins": "opposed", "J_meV": -0.3}, {"pair": "Ti–Ti", "distance_Å": 4.12, "neighbours": 4, "spins": "half opposed", "J_meV": {"from": -2.7, "to": 9.3}}, {"pair": "Ti–Ti", "distance_Å": 5.82, "neighbours": 2, "spins": "opposed", "J_meV": -10.9}, {"pair": "Ti–Ti", "distance_Å": 5.82, "neighbours": 2, "spins": "opposed", "J_meV": -3.8}, {"pair": "Ti–Ti", "distance_Å": 6.51, "neighbours": 8, "spins": "half opposed", "J_meV": {"from": -0.4, "to": 1.2}}, {"pair": "Ti–Ti", "distance_Å": 8.24, "neighbours": 1, "spins": "parallel", "J_meV": 2.6}, {"pair": "Ti–Ti", "distance_Å": 8.24, "neighbours": 3, "spins": "parallel", "J_meV": 0.6}, {"pair": "Ti–Ti", "distance_Å": 8.74, "neighbours": 2, "spins": "opposed", "J_meV": -2.0}, {"pair": "Ti–Ti", "distance_Å": 8.74, "neighbours": 2, "spins": "parallel", "J_meV": 0.6}, {"pair": "Ti–Ti", "distance_Å": 10.5, "neighbours": 2, "spins": "parallel", "J_meV": -0.44}, {"pair": "Ti–Ti", "distance_Å": 10.5, "neighbours": 4, "spins": "half opposed", "J_meV": -0.22}, {"pair": "Ti–Ti", "distance_Å": 10.5, "neighbours": 4, "spins": "75% opposed", "J_meV": 0.0}]}, "ground_state": {"method": "r²SCAN", "program": "dft", "energy_above_hull_meV_per_atom": 0, "magnetic_order": "antiferromagnetic", "kind_of_order_is_decided_in_this_method": null}, "notes_on_the_results": {"notes": ["With all its spins parallel, the crystal lies 31 meV per spin above this order in r²SCAN, which is far more than in the model. So its spins don't follow the model, and none of these values can be relied on.", "An oxide or a halide without a gap is often a false metal, whose couplings can be far from the real crystal's.", "In this calculation it is a metal.", "All of one atom's couplings add up to: Ti +89.8 meV. In such a sum each counts as positive where it favours this order. The model fades them out between 7 and 14 Å, and each sum is of the faded ones, though the chief couplings are given whole. Pairs that the crystal's symmetry relates have different couplings in this order, which no Heisenberg model on a rigid lattice would give. One cause may be that the order strains the cell, so that the pairs' lengths differ from those listed by up to 0.12 Å. The couplings are therefore averaged for all but the magnons, and then add up to: Ti +34.1 meV. In the model, parallel spins lie 1.7 meV per spin below this order, with the structure held.", "Cooled in UppASD, the model ends in a spiral or canted state, 8.4 meV per spin below this order. That gain is 33.0% of the cooled state's energy. In that state the Ti–Ti pairs at 2.91 Å that are opposed in this order have a mean cosine of 0.00, and the Ti–Ti pairs at 2.91 Å that are parallel in this order have a mean cosine of 0.00.", "In a classical Monte Carlo (UppASD) the cooled state orders at 86 K, against 197 K in mean field. Since that state isn't the collinear order that was calculated, neither of its temperatures is given as a value. Couplings from small turns may not hold so far from the calculated order, so they suggest only that turning some spins would lower it. In one direction its order has next to no stiffness, since its layers or chains are hardly coupled or since couplings cancel, and a lone layer or chain of such spins never quite orders. So the Monte Carlo's figure is only an estimate: the temperature at which the order spreads across the finite sample that was simulated, or across one of its layers. Whether and where the real crystal orders would depend on its anisotropy and on quantum fluctuations, which are left out.", "The response is on a k-mesh of 96 points, with a smearing of 0.05 eV.", "The remaining notes are on the crystal's structure and ground state.", "Whether the kind of order is decided isn't given, since it didn't pass our checks.", "In its magnetic order, a distortion strains the crystal by up to 0.6% and shifts atoms by up to 0.05 Å, which is averaged out in the structure that is given."]}, "run_times": {"this_property": ["r²SCAN single point (18 atoms, 60 k-points, spin-polarised, light settings): 14 s on 16 vCPUs (AMD EPYC).", "r²SCAN single point with exchange couplings (18 atoms, 96 k-points, spin-polarised): 7.1 min on 16 vCPUs (Intel Xeon).", "UppASD, classical Heisenberg Monte Carlo temperature scan with the model's ground state and spin waves (4 spins and 276 couplings per cell, supercells of some thousands of spins): 3.6 min on 2 vCPUs (AMD EPYC).", "Together these used 2.1 vCPU-hours."]}}